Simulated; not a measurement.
{"formula": "Ba5Ga2Si2", "space_group": "Ima2", "property": "relaxed structure and formation energy", "method": {"name": "r²SCAN", "program": "dft", "known_error": "On alloys and other crystals with few anions or none in our tests, it missed measured formation enthalpies by 0.05 eV per atom and volumes by 1.5% on average. Its competing phases and elements may have used any of our builds. Put on one zero, their energies agreed within 0.13 meV per atom in nine of ten, but about one magnetic run in fifty ended in another state."}, "notes": ["A learned potential took the relaxation's first steps, and DFT finished it. No distortion of lower symmetry was looked for, except any that an order of spins or orbitals brings, so the crystal may be unstable against one.", "The hull is built from a list of measured and predicted phases of these elements, in the same method. Most of those were relaxed by a learned potential and then loosely by DFT, which in a few left the potential's cell as it was.", "The states at the Fermi level are averaged over about 0.1 eV.", "A label such as Ba1 counts that element's sites, in the structure's order.", "The formation energy is relative to bcc Ba, α-Ga and diamond Si.", "Our list of phases has no other structure of this formula, so none was compared."], "caution": "Some of these results are doubtful; see the notes after them.", "values": {"formation_energy_eV_per_atom": -0.38, "energy_above_hull_meV_per_atom": 111, "cohesive_energy_eV_per_atom": 3.18, "band_gap_eV": 0.0, "states_at_fermi_level_per_eV_per_atom": 0.47, "unenhanced_sommerfeld_coefficient_mJ_per_K2_per_mol_of_atoms": 1.12, "density_g_per_cm3": 4.45, "volume_Å3_per_atom": 36.62, "magnetic_order": "ferromagnetic", "kind_of_order_is_decided_in_this_method": false, "net_moment_μB_per_formula_unit": 0.21, "dimensions_of_bonding": 3, "is_polar": true, "nearest_neighbours_Å": {"Ga–Si": 2.51, "Ba–Si": 3.2}, "neighbours": {"Ba1": "3 Si (1 at 3.31, 1 at 3.37 and 1 at 3.83 Å), 2 Ga at 3.59 Å and 4 Ba (2 at 4.01 and 2 at 4.26 Å)", "Ba2": "4 Si at 3.37 to 4.22 Å, 4 Ga at 3.46 to 3.83 Å and 6 Ba at 3.64 to 4.26 Å", "Ba3": "2 Si at 3.20 and 3.31 Å, 2 Ga at 3.48 and 3.59 Å and 2 Ba at 3.75 and 4.09 Å", "Ga": "1 Si at 2.51 Å, 1 Ga at 2.54 Å (Si–Ga–Ga 60°) and 7 Ba at 3.46 to 3.83 Å", "Si1": "2 Ga at 2.51 Å (61° apart) and 6 Ba (2 at 3.20, 2 at 3.37 and 2 at 3.78 Å)", "Si2": "7 Ba at 3.31 to 3.83 Å [2 more Ba at 4.22 Å]"}, "lowest_mixture_of_other_formulas": [{"formula": "Ba2Si", "space_group": "Pnma", "share_of_atoms": 0.667, "formation_energy_eV_per_atom": -0.448, "structure_is_from": "the Materials Project"}, {"formula": "BaGa2", "space_group": "P6/mmm", "share_of_atoms": 0.333, "formation_energy_eV_per_atom": -0.577, "structure_is_from": "the Materials Project"}], "energy_above_that_mixture_meV_per_atom": 111}, "structure": {"cell": {"a": 18.287, "b": 10.133, "c": 7.113}, "sites": [["Ba", "4b", 0.25, 0.0608, 0], ["Ba", "8c", 0.0804, 0.2121, 0.3501], ["Ba", "8c", 0.1307, 0.6308, 0.0001], ["Ga", "8c", 0.0641, 0.549, 0.5395], ["Si", "4a", 0, 0, 0.7347], ["Si", "4b", 0.25, 0.1136, 0.5326]], "relaxed_in": "r²SCAN", "before_relaxation": {"source": "a calculated one from the Alexandria database", "space_group": "Ima2", "cell": {"a": 18.318, "b": 10.259, "c": 7.126}, "sites": [["Ba", "4b", 0.25, 0.0637, 0], ["Ba", "8c", 0.0783, 0.2101, 0.3476], ["Ba", "8c", 0.1321, 0.6291, 0.0068], ["Ga", "8c", 0.0655, 0.5524, 0.5391], ["Si", "4a", 0, 0, 0.7344], ["Si", "4b", 0.25, 0.115, 0.5285]]}}, "notes_on_the_results": {"notes": ["The magnetic order is undecided, since the lowest states are too close to rank with confidence. DFT often gives a metal weak moments that the real one lacks, so this one's may not be real."]}, "run_times": {"relaxation_and_ground_state": ["The learned potential PET-MAD, first guess at the structure, which DFT may not use (18 atoms): 12 s on 4 vCPUs (Intel Xeon).", "r²SCAN single point, 2 runs (18 atoms): 42 s (48 k-points, light settings) and 82 s (16 k-points, spin-polarised) on 4 vCPUs (Intel Xeon).", "r²SCAN single point, 9 runs (18 atoms, 48 k-points, spin-polarised, light settings): 31 s to 2.3 min each on 16 vCPUs (Intel Xeon), summing to 9.8 min.", "r²SCAN relaxation, 4 runs (18 atoms): from 35 s (135 k-points, 2 steps) to 3.3 min (72 k-points, spin-polarised, 8 steps) on 16 vCPUs (Intel Xeon), summing to 7.3 min.", "r²SCAN single point with band energies (18 atoms, 135 k-points, bands at 79 k-points, spin-polarised): 3.3 min on 16 vCPUs (Intel Xeon).", "Together these used 5.6 vCPU-hours."]}}